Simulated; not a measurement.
{"formula": "C16H13NO3S", "space_group": "P-1", "property": "refractive index and optical absorption", "method": {"name": "r²SCAN+rVV10 by independent particles, moved to HSE06's gap, without excitons, local fields, phonons or spin–orbit coupling", "program": "dft", "known_error": "In our tests on three crystals of molecules or rare-gas atoms the refractive index was 6 to 9% too high, partly because their relaxed cells are denser than the measured ones."}, "notes": ["Local fields, which are strong in a molecule or a molecular ion, would lower the index most along its bonds, and can halve the birefringence, though they hardly changed a carbonate's.", "The onsets rest on HSE06's gap, which is too narrow in such crystals, and leave out excitons, which lower a real edge and so take back much of that error, or reverse it. In our two tests, that gap lay 0.3 and 0.4 eV above the measured edge of absorption.", "Coordinates of k are in the reciprocal axes of the conventional cell.", "The remaining notes are on the crystal's structure and ground state.", "In a crystal of molecules, the gap in r²SCAN+rVV10 was typically 35 to 45% narrower than by G₀W₀ in our tests."], "values": {"refractive_index_at_long_wavelengths": 1.82, "electronic_permittivity": 3.32, "refractive_index_at_589_nm": 1.88, "refractive_index_at_589_nm_by_polarisation": {"at 30° from a": 1.61, "at 24° from c": 1.91, "at 20° from b": 2.1}, "birefringence_at_long_wavelengths": 0.419, "birefringence_at_589_nm": 0.487, "abbe_number": 18, "onset_of_direct_absorption_at_1_per_μm_eV": 4.05, "onset_above_band_gap_eV": 0.07, "onset_of_direct_absorption_at_10_per_μm_eV": 4.15, "direct_absorption_at_589_nm_per_μm": 0, "efficiency_of_an_ideal_solar_cell_0.5_μm_thick_by_direct_absorption_percent": 0.0}, "structure": {"cell": {"a": 8.799, "b": 9.172, "c": 9.241, "alpha": 67.02, "beta": 78.45, "gamma": 73.86}, "sites": [["C", "2i", 0.0433, 0.4392, 0.2014], ["C", "2i", 0.0445, 0.6692, 0.2837], ["C", "2i", 0.1038, 0.2834, 0.1999], ["C", "2i", 0.1179, 0.5049, 0.2739], ["C", "2i", 0.187, 0.9676, 0.6604], ["C", "2i", 0.2179, 0.9197, 0.8181], ["C", "2i", 0.2236, 0.8552, 0.5882], ["C", "2i", 0.2418, 0.1919, 0.2721], ["C", "2i", 0.2601, 0.4135, 0.3387], ["C", "2i", 0.2786, 0.7596, 0.9021], ["C", "2i", 0.288, 0.6887, 0.669], ["C", "2i", 0.3118, 0.6414, 0.831], ["C", "2i", 0.3223, 0.2561, 0.34], ["C", "2i", 0.367, 0.4743, 0.914], ["C", "2i", 0.3733, 0.4271, 0.6761], ["C", "2i", 0.3977, 0.3666, 0.8371], ["H", "2i", 0.0444, 0.7643, 0.1665], ["H", "2i", 0.0648, 0.4889, 0.853], ["H", "2i", 0.0795, 0.3255, 0.6655], ["H", "2i", 0.0448, 0.232, 0.1452], ["H", "2i", 0.1084, 0.6965, 0.3562], ["H", "2i", 0.1332, 0.0923, 0.5957], ["H", "2i", 0.1933, 1.0096, 0.8733], ["H", "2i", 0.3013, 0.7223, 0.0239], ["H", "2i", 0.32, 0.4672, 0.3902], ["H", "2i", 0.3832, 0.4338, 0.038], ["H", "2i", 0.4001, 0.3422, 0.6145], ["H", "2i", 0.4297, 0.1829, 0.3949], ["H", "2i", 0.44, 0.2373, 0.8966], ["O", "2i", 0.1873, 0.9, 0.4343], ["O", "2i", 0.2657, 0.9676, 0.1561], ["O", "2i", 0.4652, 0.9277, 0.3335], ["N", "2i", 0.3198, 0.5814, 0.5936], ["S", "2i", 0.3066, 0.9884, 0.288]], "relaxed_in": "r²SCAN+rVV10", "starting_structure": "a measured one from the Crystallography Open Database"}, "ground_state": {"method": "r²SCAN+rVV10", "program": "dft", "energy_above_hull_meV_per_atom": 230, "magnetic_order": "none"}, "notes_on_the_results": {"notes": ["Every transition is moved up by 0.73 eV, which makes the least direct gap 3.98 eV, as in HSE06. That is also its band gap.", "The transition across r²SCAN+rVV10's least direct gap, at the zone-boundary point k = (0.5, 0, 0.5), is forbidden or nearly so: its Kane energy 2|p|²/m is under 0.01 eV. The first transition at that point whose mean Kane energy is 1 eV or more lies 0.71 eV higher.", "Some polarisation reaches 1 per μm at 4.01 eV, and at 4.64 eV all of them do, a spread of 0.63 eV. The first polarisation lies at 23° from c and the last at 17° from a, 88° apart.", "Up to 11 eV, the mean ε₂, smoothed by 0.1 eV, has peaks of 2.2 at 4.3 eV, 5.8 at 5.4 eV, 1.3 at 7.7 eV and 1.0 at 8.2 eV."]}, "run_times": {"this_property": ["HSE06 single point with band energies (68 atoms, 8 k-points, bands at 5 k-points): 29 s on 32 vCPUs (Intel Xeon).", "r²SCAN+rVV10 single point with independent-particle optics (68 atoms, 36 k-points, 267 bands, k·p interpolation between the k-points): 2.9 min on 16 vCPUs (AMD EPYC).", "r²SCAN+rVV10 single point with independent-particle optics (68 atoms, 36 k-points, 1 k-point for the optics, 94 empty bands): 67 s on 16 vCPUs (Intel Xeon).", "Together these used 79 vCPU-minutes."]}}